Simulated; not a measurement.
{"formula": "CsMgGaF6", "space_group": "Imma", "property": "orbital make-up of the electronic states", "method": {"name": "r²SCAN, with Löwdin's projections of the states", "program": "our DFT code", "known_error": "In our tests on 61 crystals, our DFT code and VASP agreed within 0.05 eV on a centre and 1 point on a share nine times in ten, but another choice of orbitals often changes a share by 10 to 60% of itself, and typically moves a centre by 0.1 eV, or by 0.3 for an early metal's d and 0.7 for a metal's p."}, "notes": ["Our DFT code projects the states on free atoms' orbitals, made orthogonal by Löwdin's method, and our own script averages over energy, so counts and shares are approximate.", "A shell's centre is the mean energy of the middle 80% of its filled states, over all its element's atoms, and its marks are the means around their 10% and 90% points. Its count includes its share of the bonds, so a formally empty shell has one too.", "What a shell has below the lowest energy that is counted, as in the 2s bands of N, O and F, is left out, so its count can be short.", "Energies are from the valence-band top, and states are counted down to −12 eV, or −17 for Cs 5p and Ga 4s. A shell may have gaps between its marks, so its centre is a mean and needn't be a level. Weight in a distant band can pull a mark far out, and the centre too.", "The shares of the highest filled and the lowest empty state are means over any states that are degenerate with them. Those within 0.3 eV can differ, since a flatter band nearby can outweigh that state.", "The empty d shell of Cs isn't projected on, so the other atoms' shares take in part of that weight.", "These states are calculated without spin–orbit coupling, which would split Cs 5p.", "The remaining notes are on the crystal's structure and ground state.", "The gap of a halide in r²SCAN is typically 25 to 35% too narrow, by our tests."], "caution": "Some of these results are doubtful; see the notes after them.", "structure": {"cell": {"a": 7.225, "b": 7.267, "c": 10.231}, "sites": [["Cs", "4e", 0, 0.25, 0.6179], ["Mg", "4c", 0.25, 0.25, 0.25], ["Ga", "4a", 0, 0, 0], ["F", "4e", 0, 0.25, 0.32], ["F", "4e", 0, 0.25, 0.9362], ["F", "16j", 0.1853, 0.0528, 0.1219]], "relaxed_in": "r²SCAN", "starting_structure": "a calculated one from the Materials Project"}, "values": {"filled_shells": {"Cs 5p": {"electrons_per_atom": 5.9, "centre_eV": -4.52, "lower_mark_eV": -4.7, "upper_mark_eV": -3.6}, "Ga 4s": {"electrons_per_atom": 0.4, "centre_eV": -5.42, "lower_mark_eV": -5.9, "upper_mark_eV": -4.0}, "Ga 4p": {"electrons_per_atom": 0.6, "centre_eV": -3.4, "lower_mark_eV": -4.7, "upper_mark_eV": -2.0}, "F 2p": {"electrons_per_atom": 5.7, "centre_eV": -1.63, "lower_mark_eV": -3.9, "upper_mark_eV": -0.4}}, "shares_within_0.3_eV_of_the_valence_band_top_percent": {"F 2p": 98, "the rest": 2}, "shares_within_0.3_eV_of_the_conduction_band_bottom_percent": {"Ga 4s": 27, "F 2p": 8, "Ga 4p": 1, "the rest": 64}, "shares_of_the_highest_filled_state_percent": {"F 2p": 99, "the rest": 1}, "shares_of_the_lowest_empty_state_percent": {"Ga 4s": 25, "F 2p": 6, "the rest": 69}}, "ground_state": {"method": "r²SCAN", "program": "our DFT code", "energy_above_hull_meV_per_atom": 0, "magnetic_order": "none"}, "notes_on_the_results": {"notes": ["The highest energy at which Cs 5p holds most of the states is −4.28 eV, with no empty range between that and the next filled states.", "The rest of the states lies in shells that aren't named, such as most elements' outer s, or in no orbital, as between the atoms. At the conduction-band bottom it is so large that the named shells are a poor description. Most metals' empty p shells aren't projected on, so their neighbours' counts and shares take in part of that weight."]}, "run_times": {"this_property": ["Our DFT code, r²SCAN single point with density of states (18 atoms, 5×5×5 k-mesh, 11×11×11 k-mesh for the density of states): 77 s on 16 vCPUs (Intel Xeon)."]}}